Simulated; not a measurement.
{"formula": "Ba2AgO2Cl", "space_group": "R-3m", "property": "relaxed structure and formation energy", "method": {"name": "r²SCAN+rVV10", "program": "dft", "known_error": "On compounds with a large volume per atom in our tests, it missed measured formation enthalpies by 0.06 eV per atom and volumes by 1.7% on average. Its competing phases and elements may have used any of our builds. Put on one zero, their energies agreed within 0.13 meV per atom in nine of ten, but about one magnetic run in fifty ended in another state."}, "notes": ["A learned potential took the relaxation's first steps, and DFT finished it. No distortion of lower symmetry was looked for, except any that an order of spins or orbitals brings, so the crystal may be unstable against one.", "The hull is built from a list of measured and predicted phases of these elements, in the same method. Most of those were relaxed by a learned potential and then loosely by DFT, which in a few left the potential's cell as it was.", "In our tests the cohesive energies of 22 transition metals missed by 0.4 eV per atom on average, and a compound carries its elements' errors in proportion.", "The formation energy is relative to fcc Ag, bcc Ba, O₂ molecules and Cl₂ molecules.", "Our list of phases has no other structure of this formula, so none was compared.", "r²SCAN+rVV10 puts Cu's and Ag's filled d levels too high, so such a compound's gap is typically 0.8 to 1.5 eV too narrow, and can close."], "values": {"formation_energy_eV_per_atom": -2.28, "energy_above_hull_meV_per_atom": 21, "cohesive_energy_eV_per_atom": 4.72, "band_gap_eV": 3.02, "gap_is_direct": false, "least_direct_gap_eV": 3.03, "density_g_per_cm3": 4.87, "volume_Å3_per_atom": 25.56, "magnetic_order": "none", "dimensions_of_bonding": 3, "is_polar": false, "nearest_neighbours_Å": {"Ag–O": 2.02, "Ba–O": 2.54, "Ba–Cl": 3.3}, "neighbours": {"Ag": "2 O at 2.02 Å (180° apart)", "Ba": "3 O at 2.54 Å and 3 Cl at 3.30 Å [BaO₃Cl₃ octahedron, angles 80 to 113°]", "O": "1 Ag at 2.02 Å and 3 Ba at 2.54 Å", "Cl": "6 Ba at 3.30 Å"}, "shortest_distances_of_other_pairs_Å": {"Ag–Ba": 3.66}, "lowest_mixture_of_other_formulas": [{"formula": "Ba2AgO3", "space_group": "Immm", "share_of_atoms": 0.5, "formation_energy_eV_per_atom": -2.106, "structure_is_by_analogy": true}, {"formula": "Ba2OCl2", "space_group": "Ibam", "share_of_atoms": 0.417, "formation_energy_eV_per_atom": -2.994, "structure_is_by_analogy": true}, {"formula": "Ag", "share_of_atoms": 0.083}], "energy_above_that_mixture_meV_per_atom": 21}, "structure": {"cell": {"a": 4.23, "c": 29.702}, "sites": [["Ag", "3a", 0, 0, 0], ["Ba", "6c", 0, 0, 0.2416], ["O", "6c", 0, 0, 0.068], ["Cl", "3b", 0, 0, 0.5]], "relaxed_in": "r²SCAN+rVV10", "before_relaxation": {"source": "a calculated one, made by putting other elements into a structure from the Materials Project or the Crystallography Open Database and relaxing it with the learned potential PET-OMat", "space_group": "R-3m", "cell": {"a": 4.313, "c": 30.263}, "sites": [["Ag", "3a", 0, 0, 0], ["Ba", "6c", 0, 0, 0.242], ["O", "6c", 0, 0, 0.0674], ["Cl", "3b", 0, 0, 0.5]]}}, "notes_on_the_results": {"notes": ["Through its 3 O and 3 Cl, Ba shares edges with 9 Ba, and corners with 3 Ba (Ba–Cl–Ba 180°). That count leaves out Ag.", "The relaxed crystal is itself among the listed phases, one from our own calculations.", "No moments survive from a start with parallel spins.", "The band gap is indirect, from a point near k = (0.29, 0.28, 1.49) to the zone-boundary point k = (0.5, 0, 0.5). The least direct gap lies at the zone-boundary point k = (0.5, 0, 0.5). Here k is in the reciprocal axes of the conventional cell."]}, "run_times": {"relaxation_and_ground_state": ["The learned potential PET-MAD, first guess at the structure, which DFT may not use (6 atoms): 9 s on 4 vCPUs (AMD EPYC).", "r²SCAN+rVV10 single point (6 atoms, 100 k-points, spin-polarised): 7 s on 4 vCPUs (Intel Xeon 6975P-C).", "r²SCAN+rVV10 single point (6 atoms, 338 k-points): 12 s on 16 vCPUs (Intel Xeon).", "r²SCAN+rVV10 relaxation (6 atoms, 100 k-points, 6 steps): 8 s on 4 vCPUs (AMD EPYC 9R45).", "r²SCAN+rVV10 single point with band energies (6 atoms, 100 k-points, bands at 61 k-points): 17 s on 16 vCPUs (Intel Xeon).", "r²SCAN+rVV10 single point with band energies, 2 runs (6 atoms, 100 k-points): 4 s (bands at 37 k-points) and 11 s (bands at 33 k-points) on 4 vCPUs (Intel Xeon).", "Together these used 10 vCPU-minutes."]}}